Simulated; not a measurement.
{"formula": "RbTlSnCl4", "space_group": "I4mm", "property": "refractive index and optical absorption", "method": {"name": "r²SCAN+rVV10 by independent particles, moved to HSE06's gap, without excitons, local fields, phonons or spin–orbit coupling", "program": "dft", "known_error": "In our tests on 54 crystals with direct gaps over 1.2 eV, it missed the refractive index measured below the gap by 3% on average, while Abbe numbers were about a quarter too high, and absorption near the edge was often only half the measured."}, "notes": ["If p, d or f levels of Tl form a band edge, spin–orbit coupling mixes them, which can shrink the spread between polarisations.", "The onsets share the error of HSE06's gap. In our tests on ten halides of Tl or Pb, HSE06 without spin–orbit coupling missed the measured gap by 0.3 eV on average, either way.", "If this is a halide perovskite, its gap with the coupling is far too narrow: in our tests by 0.5 eV with germanium, and in static cubic cells by 1.1 to 2.1 with tin and 1.5 with lead.", "Coordinates of k are in the reciprocal axes of the conventional cell.", "The remaining notes are on the crystal's structure and ground state.", "Without spin–orbit coupling, the gap in r²SCAN+rVV10 of a halide of Tl or Pb is typically about 10% too narrow.", "With spin–orbit coupling a gap in r²SCAN+rVV10 is usually too narrow, so it needn't be nearer the real one than the gap without."], "caution": "Some of these results are doubtful; see the notes after them.", "values": {"refractive_index_at_long_wavelengths": 2.06, "electronic_permittivity": 4.24, "refractive_index_at_589_nm": 2.38, "refractive_index_at_589_nm_by_polarisation": {"across c": 2.54, "along c": 2.07}, "birefringence_at_long_wavelengths": 0.128, "birefringence_at_589_nm": 0.466, "abbe_number": null, "onset_of_direct_absorption_at_1_per_μm_eV": 2.0, "onset_above_band_gap_eV": 0.0, "onset_of_direct_absorption_at_10_per_μm_eV": 2.39, "direct_absorption_at_589_nm_per_μm": 9.6, "efficiency_of_an_ideal_solar_cell_0.5_μm_thick_by_direct_absorption_percent": 22.9}, "structure": {"cell": {"a": 5.461, "c": 16.071}, "sites": [["Rb", "2a", 0, 0, 0], ["Tl", "2a", 0, 0, 0.276], ["Sn", "2a", 0, 0, 0.6376], ["Cl", "2a", 0, 0, 0.4544], ["Cl", "2a", 0, 0, 0.803], ["Cl", "4b", 0, 0.5, 0.1362]], "relaxed_in": "r²SCAN+rVV10", "starting_structure": "a calculated one from the Alexandria database"}, "ground_state": {"method": "r²SCAN+rVV10", "program": "dft", "energy_above_hull_meV_per_atom": 91, "magnetic_order": "none"}, "notes_on_the_results": {"notes": ["Every transition is moved up by 0.38 eV, which makes the least direct gap 2.00 eV, as in HSE06. That is also its band gap, to within 0.02 eV.", "The transition across r²SCAN+rVV10's least direct gap, at the zone-boundary point k = (0.5, 0.5, 0.5), is allowed: its Kane energy 2|p|²/m is 7.50 eV, as a mean over polarisations (11 across c and 0.00 along c). That is summed over the 2 transitions within about 0.03 eV of the lowest.", "Some polarisation reaches 1 per μm at 2.00 eV, and at 3.00 eV all of them do, a spread of 1.00 eV. By axis, it is first reached at 2.00 eV across c and 3.00 eV along c.", "Up to 9 eV, the mean ε₂, smoothed by 0.1 eV, has 6 peaks, of which the lowest in energy and the most prominent are 2.1 at 2.2 eV, 2.7 at 3.9 eV, 6.3 at 6.4 eV and 3.3 at 7.5 eV.", "Light of 589 nm lies above the direct gap, so the index there is the real part of a complex one, which we haven't tested and which can change fast with the wavelength. The mean index doesn't rise from 656 nm to 486, where it is 2.39 and 2.15, so it has no Abbe number.", "The mean indices, the absorption, its onsets and the efficiency are from n and k averaged over the three principal polarisations, whose permittivities are the eigenvalues of the complex tensor. The electronic permittivity is the mean of those eigenvalues in the static limit, and so needn't be the mean index squared. At 589 nm the three polarisations have indices of 2.07, 2.54 and 2.54, and coefficients 4πk/λ of 0.01, 14 and 14 per μm. Where the polarisations differ much, a real film or powder can be far from their mean, depending on its grains' size and orientation.", "Sunlight (AM1.5G) offers 14.7 mA/cm² above the band gap of 1.99 eV, of which a film 500 nm thick on a mirror, with no reflection at its front, absorbs 14.7. With only the radiative loss of a perfect absorber with that gap, a film's efficiency would be 22.9%.", "Spin–orbit coupling, which is left out, narrows the least direct gap by 0.21 eV, and may move the onsets by as much. The absorption at 589 nm could then be much stronger."]}, "run_times": {"this_property": ["HSE06 single point with band energies (7 atoms, 75 k-points, bands at 3 k-points): 19 s on 16 vCPUs (Intel Xeon).", "r²SCAN+rVV10 single point with independent-particle optics (7 atoms, 75 k-points, 74 bands, k·p interpolation between the k-points): 39 s on 4 vCPUs (Intel Xeon).", "r²SCAN+rVV10 single point with independent-particle optics (7 atoms, 75 k-points, 1 k-point for the optics, 15 empty bands): 29 s on 4 vCPUs (Intel Xeon).", "Together these used 9.6 vCPU-minutes."]}}